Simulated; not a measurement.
{"formula": "Pt4Zn3In", "space_group": "I4/mmm", "property": "plasma frequency and Fermi velocity", "method": {"name": "r²SCAN", "program": "The DFT code and BoltzTraP2 26.3.1", "known_error": "In our tests on 28 metals, its plasma frequencies missed the measured ones by 13% in the median and were mostly too high, most of all in the magnets Fe and FeSn, at 1.7 and 2.6 times the measured."}, "notes": ["BoltzTraP2 interpolated the bands from 387 irreducible k-points. The sums over the Fermi surface are at 300 K, without spin–orbit coupling. The plasma frequency is Drude's, unscreened. All electrons are taken to have one mean free path λ, which isn't calculated. Correlations that make electrons heavier are left out."], "values": {"plasma_frequency_eV": 7.11, "rms_fermi_velocity_1e5_m_per_s": 12.6, "resistivity_times_mean_free_path_1e-16_ohm_m2": 12.7, "lowest_plasma_frequency_eV": 6.29, "highest_plasma_frequency_eV": 8.52, "resistivity_times_mean_free_path_along_best_axis_1e-16_ohm_m2": 8.78, "resistivity_times_mean_free_path_along_worst_axis_1e-16_ohm_m2": 16.3}, "structure": {"cell": {"a": 4.08, "c": 14.409}, "sites": [["Pt", "8g", 0, 0.5, 0.131], ["Zn", "2a", 0, 0, 0], ["Zn", "4e", 0, 0, 0.2491], ["In", "2b", 0, 0, 0.5]], "relaxed_in": "r²SCAN", "starting_structure": "a calculated one from the Alexandria database"}, "ground_state": {"method": "r²SCAN", "program": "dft", "energy_above_hull_meV_per_atom": 37, "magnetic_order": "none"}, "notes_on_the_results": {"notes": ["The plasma frequency is 6.29 eV in the ab plane and 8.52 along c, with a root mean square of 7.11. On their own k-mesh, these sums have 0.18 states per eV and atom at the Fermi level.", "The resistivity times λ is 16.3 × 10⁻¹⁶ Ω m² in the ab plane and 8.78 along c, with a harmonic mean of 12.7."]}, "run_times": {"this_property": ["r²SCAN single point with band energies, 2 runs (8 atoms, 400 k-points): 14 s (bands at 65 k-points) and 19 s (bands at 161 k-points) on 4 vCPUs (AMD EPYC).", "r²SCAN single point with band energies, 3 runs (8 atoms, 400 k-points): from 10 s to 12 s (both of those: bands at 320 k-points) on 16 vCPUs (AMD EPYC), summing to 33 s.", "BoltzTraP2, band interpolation and Boltzmann transport, 3 runs (8 atoms, 6 bands): from 15 s (161 irreducible k-points) to 21 s (387 irreducible k-points) on 4 vCPUs (AMD EPYC), summing to 53 s.", "Together these used 15 vCPU-minutes."]}}